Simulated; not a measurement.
{"formula": "PtSn5", "space_group": "I4/mcm", "property": "electric field gradients and quadrupole couplings", "method": {"name": "r²SCAN", "program": "dft", "known_error": "These runs use's own PAW data, which differ from the ground state's."}, "notes": ["The gradients are for atoms at rest. Vzz is the tensor's principal value of largest size. A site's number counts its element's sites in the structure's order.", "Spin–orbit coupling is left out, which can move the gradients at and beside Pt and Sn. In our tests it moved some heavy elements' by next to nothing, and Bi's in Bi₂Se₃ by over half.", "We haven't compared a gradient at Pt with measurement, so the known error doesn't cover it.", "The remaining notes are on the crystal's structure and ground state.", "r²SCAN puts grey tin, the reference for Sn, about 0.1 eV per atom too far below white tin, the metal (against the real difference in Mehl et al., arXiv:2010.07168). So a metal's formation energy can be about 0.1 eV too high for each Sn atom, as our fit to measured intermetallics also finds, with a wide scatter. That changes its energy above the hull only where elemental Sn is a competing phase."], "caution": "Some of these results are doubtful; see the notes after them.", "values": {"sites": {"Pt": {"Vzz_1e21_V_per_m2": 7.04, "asymmetry": 0.0, "Vzz_axis": "along c"}, "Sn1": {"Vzz_1e21_V_per_m2": 12.4, "asymmetry": 0.0}, "Sn2": {"Vzz_1e21_V_per_m2": 4.09, "asymmetry": 0.27}}}, "structure": {"cell": {"a": 6.507, "c": 14.497}, "sites": [["Pt", "4a", 0, 0, 0.25], ["Sn", "4c", 0, 0, 0], ["Sn", "16l", 0.1632, 0.6632, 0.1504]], "relaxed_in": "r²SCAN", "starting_structure": "a calculated one from the Alexandria database"}, "ground_state": {"method": "r²SCAN", "program": "dft", "energy_above_hull_meV_per_atom": 174, "magnetic_order": "none"}, "notes_on_the_results": {"notes": ["By Löwdin's projections in the DFT code, Pt's d orbitals hold 9.05 electrons, and dxy + dx²−y² − (dxz + dyz)/2 − dz² is −0.12, with z along the axis of Vzz. These counts move charge from anions to cations, so they compare only between sites with like neighbours, and to about 0.03 electron. A positive imbalance makes Vzz more positive, but uneven p orbitals, which aren't counted, often outweigh it.", "The gradient at Pt is what is left of large parts that cancel.", "At Sn1 and Sn2, a coarser mesh of k-points may change the gradient by up to a quarter, or by 0.04 × 10²¹ V/m² where it is small.", "The remaining notes are on the crystal's structure and ground state.", "The crystal's relaxation began in space group C2/m with 12 atoms in the primitive cell, and ended within 0.03 Å of the higher symmetry of space group I4/mcm."]}, "run_times": {"this_property": ["r²SCAN single point with electric field gradients (12 atoms, 600 k-points): 62 s on 16 vCPUs (Intel Xeon).", "r²SCAN single point with electric field gradients on a coarser k-mesh as a check (12 atoms, 288 k-points): 66 s on 4 vCPUs (Intel Xeon).", "r²SCAN single point (12 atoms, 288 k-points): 12 s on 16 vCPUs (AMD EPYC).", "Together these used 24 vCPU-minutes."]}}